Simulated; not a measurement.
{"formula": "TlBr2", "space_group": "Pnna", "property": "electric field gradients and quadrupole couplings", "method": {"name": "r²SCAN+rVV10", "program": "dft", "known_error": "In our tests on 74 crystals, 83 quadrupole couplings of various elements lay typically 10% from the measured ones, and within 25% four times in five, though small ones can be far off."}, "notes": ["The gradients are for atoms at rest. Vzz is the tensor's principal value of largest size. A coupling is the size of eQVzz/h, for the isotope's tabulated quadrupole moment Q (Stone, IAEA, INDC(NDS)-0833, 2021). A site's number counts its element's sites in the structure's order.", "Spin–orbit coupling is left out, which can move the gradients at and beside Tl. In our tests it moved some heavy elements' by next to nothing, and Bi's in Bi₂Se₃ by over half.", "We haven't compared a gradient at Tl1 and Tl2 with measurement, so the known error doesn't cover it.", "The remaining notes are on the crystal's structure and ground state.", "The gap of a halide in r²SCAN+rVV10 is typically 25 to 35% too narrow, by our tests."], "values": {"sites": {"Tl1": {"Vzz_1e21_V_per_m2": -7.73, "asymmetry": 0.75}, "Tl2": {"Vzz_1e21_V_per_m2": -2.56, "asymmetry": 0.59}, "Br1": {"Vzz_1e21_V_per_m2": 42.1, "asymmetry": 0.09, "Vzz_axis": "towards a neighbouring Tl", "isotope": "79Br", "quadrupole_coupling_size_MHz": 314, "highest_NQR_line_MHz": 157}, "Br2": {"Vzz_1e21_V_per_m2": 42.1, "asymmetry": 0.22, "Vzz_axis": "towards a neighbouring Tl", "isotope": "79Br", "quadrupole_coupling_size_MHz": 314, "highest_NQR_line_MHz": 158}}}, "structure": {"cell": {"a": 7.986, "b": 10.144, "c": 10.429}, "sites": [["Tl", "4c", 0.25, 0, 0.1779], ["Tl", "4d", 0.676, 0.25, 0.25], ["Br", "8e", -0.0055, 0.0503, 0.3248], ["Br", "8e", 0.1432, 0.6956, 0.4599]], "relaxed_in": "r²SCAN+rVV10", "starting_structure": "a measured one from the Crystallography Open Database"}, "ground_state": {"method": "r²SCAN+rVV10", "program": "dft", "energy_above_hull_meV_per_atom": 1, "magnetic_order": "none"}, "notes_on_the_results": {"notes": ["By Löwdin's projections, Br1's p orbital along the axis of Vzz holds 1.53 electrons, and the two across it 1.88 each on average; Br2's p orbital along the axis of Vzz holds 1.52 electrons, and the two across it 1.88 each on average. These counts move charge from anions to cations, so they compare only between sites with like neighbours, and to about 0.03 electron. In our tests such counts followed large changes of a gradient, but not always those of about 10%."]}, "run_times": {"this_property": ["r²SCAN+rVV10 single point with electric field gradients (24 atoms, 54 k-points): 16 s on 16 vCPUs (AMD EPYC).", "r²SCAN+rVV10 single point (24 atoms, 54 k-points): 25 s on 16 vCPUs (AMD EPYC).", "Together these used 11 vCPU-minutes."]}}